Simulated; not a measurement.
{"formula": "Ga2HfCl4F2", "space_group": "C2/m", "property": "spin–orbit splittings at the band edges", "method": {"name": "r²SCAN with spin–orbit coupling", "program": "dft", "known_error": "In our tests on 11 semiconductors with no atom heavier than tellurium, r²SCAN's split-off energies were typically 5% under the measured ones (in Carrier and Wei, arXiv:cond-mat/0403409), while its gaps are usually too narrow, and its spin splittings have had only one test against measurement (Sakano et al., arXiv:1205.3005)."}, "notes": ["The bands, and so the gap, were made self-consistent with spin–orbit coupling, with no atom moved.", "The crystal has an inversion, which with time reversal keeps every level twofold, so no band's spins are split.", "Coordinates of k are in the reciprocal axes of the conventional cell.", "The remaining notes are on the crystal's structure and ground state.", "The gap of a halide in r²SCAN+rVV10 is typically 25 to 35% too narrow, by our tests."], "caution": "The crystal's structure or ground state is in some doubt; see the notes after the results.", "structure": {"cell": {"a": 10.944, "b": 7.083, "c": 5.404, "beta": 100.28}, "sites": [["Ga", "4i", 0.2814, 0, 0.6545], ["Hf", "2a", 0, 0, 0], ["Cl", "8j", 0.1065, 0.2438, 0.795], ["F", "4i", 0.1404, 0, 0.2907]], "relaxed_in": "r²SCAN+rVV10", "starting_structure": "a calculated one from the Alexandria database"}, "values": {"r²SCAN_gap_without_the_coupling_eV": 3.58, "r²SCAN_gap_with_the_coupling_eV": 3.57, "valence_top_at": "zone-boundary point k = (1, 0, 0)", "conduction_bottom_at": "Γ", "valence_spin_splitting_meV": 0, "valence_spin_splitting_coefficient_α_eV_Å": 0, "conduction_spin_splitting_meV": 0, "conduction_spin_splitting_coefficient_α_eV_Å": 0}, "ground_state": {"method": "r²SCAN+rVV10", "program": "dft", "energy_above_hull_meV_per_atom": 119, "magnetic_order": "none"}, "notes_on_the_results": {"notes": ["Without the coupling, neither edge is a threefold level that lies clear of the other bands, so no split-off energy is given.", "The remaining notes are on the crystal's structure and ground state.", "The crystal's relaxation moved far from the starting structure."]}, "run_times": {"this_property": ["r²SCAN single point, 2 runs (9 atoms): 10 s (50 k-points) and 17 s (192 k-points) on 4 vCPUs (Intel Xeon).", "r²SCAN single point with band energies, 2 runs (9 atoms, 50 k-points): 9 s (bands at 15 k-points) and 25 s (bands at 89 k-points) on 4 vCPUs (Intel Xeon).", "r²SCAN+SOC single point with band energies (9 atoms, 50 k-points, with a search for the band edges over many further k-points): 14 s on 16 vCPUs (Intel Xeon).", "Together these used 7.8 vCPU-minutes."]}}